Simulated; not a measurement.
{"formula": "BaEr2S4", "space_group": "Pnma", "property": "electronic permittivity and Born charges", "method": {"name": "HSE06 perturbation theory, with the ions held, on the structure from r²SCAN", "program": "our DFT code", "known_error": "In our tests of HSE06 on 19 crystals without moments, the electronic permittivity was typically 2% from the measured one, and at worst 35% too low, but no tested crystal had 4f in the core."}, "notes": ["The indices and the reflectance, at normal incidence, hold well below the gap and above the vibrations, and the polarisability is by Clausius and Mossotti's relation. A single permittivity is a mean over directions, and the single index and the reflectance follow from the mean electronic permittivity. The principal indices are listed lowest first, and the birefringence is their spread.", "Tensors have x along a and y in the plane of a and b, and a Born tensor is that of the atom at its site's listed position, with a row for each direction of the field. An element's sites are numbered in the structure's order.", "The structure's stability wasn't tested in HSE06.", "The remaining notes are on the crystal's structure and ground state.", "Er is calculated as trivalent, with its 4f electrons held in the core, so their moment and levels are left out. Its PAW file is pslibrary's, regenerated with an added f projector that was set by agreement with VASP.", "The gap in r²SCAN is usually too narrow, but the 4f levels that are left out, above all Pr's and Tb's, can really lie inside a wide gap, and make the real one narrower still."], "caution": "Some of these results are doubtful; see the notes after them.", "structure": {"cell": {"a": 12.227, "b": 4.001, "c": 14.422}, "sites": [["Ba", "4c", 0.2416, 0.25, 0.1624], ["Er", "4c", 0.0656, 0.25, 0.3913], ["Er", "4c", 0.0792, 0.25, 0.8988], ["S", "4c", 0.0816, 0.25, 0.5763], ["S", "4c", 0.2934, 0.25, 0.8396], ["S", "4c", 0.3774, 0.25, 0.5235], ["S", "4c", 0.4765, 0.25, 0.2832]], "relaxed_in": "r²SCAN", "starting_structure": "a measured one from the Crystallography Open Database"}, "values": {"electronic_permittivity": 5.27, "refractive_index": 2.3, "principal_refractive_indices": [2.264, 2.303, 2.32], "birefringence": 0.056, "reflectance_below_the_gap": 0.155, "electronic_polarisability_Å3_per_formula_unit": 24.7, "electronic_permittivity_tensor": [[5.13, 0, 0], [0, 5.38, 0], [0, 0, 5.3]], "born_charges_e": [{"site": "Ba", "mean": 2.72, "tensor": [[2.98, 0, 0.04], [0, 2.43, 0], [0.13, 0, 2.74]]}, {"site": "Er1", "mean": 3.8, "tensor": [[3.26, 0, -0.21], [0, 4.11, 0], [-0.12, 0, 4.04]]}, {"site": "Er2", "mean": 3.71, "tensor": [[3.4, 0, -0.38], [0, 4.22, 0], [-0.28, 0, 3.51]]}, {"site": "S1", "mean": -2.53, "tensor": [[-2.35, 0, -0.12], [0, -2.75, 0], [0.02, 0, -2.48]]}, {"site": "S2", "mean": -2.59, "tensor": [[-3.01, 0, -0.13], [0, -2.76, 0], [-0.1, 0, -2.01]]}, {"site": "S3", "mean": -2.53, "tensor": [[-2.21, 0, 0.09], [0, -2.76, 0], [0.05, 0, -2.61]]}, {"site": "S4", "mean": -2.59, "tensor": [[-2.07, 0, 0.41], [0, -2.48, 0], [0.5, 0, -3.21]]}]}, "ground_state": {"method": "r²SCAN", "program": "our DFT code", "energy_above_hull_meV_per_atom": 0, "magnetic_order_without_4f_moments": "none"}, "notes_on_the_results": {"notes": ["The field's k-mesh was a little too coarse. So HSE06's response is corrected by two thirds of the change that r²SCAN shows from that mesh to a converged one, since HSE06's electronic permittivity changed by about that share in our tests. Uncorrected, the mean electronic permittivity is 5.15."]}, "run_times": {"this_property": ["Our DFT code, HSE06 single point (28 atoms, 6 k-points): 3.0 min on 16 vCPUs (Intel Xeon).", "Our DFT code, HSE06 DFPT permittivity and Born charges with their ground state (28 atoms, 6 k-points): 15 min on 32 vCPUs (Intel Xeon).", "Our DFT code, r²SCAN DFPT permittivity and Born charges with their ground state, 2 runs (28 atoms): 2.4 min (6 k-points) and 17 min (24 k-points, 160-point k-mesh for the field's response in a reduced basis) on 16 vCPUs (Intel Xeon).", "Together these used 14 vCPU-hours."]}}